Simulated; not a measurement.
{"film": "Co", "face": "Co(0001)", "precursor": "CoCl2", "co_reactants": ["NH3"], "about": "A calculated cycle of thermal atomic layer deposition (ALD), in growth on one face of the film itself, so it says nothing of nucleation on another material. Its values are calculated, and use a measurement only where they say so. The precursor and the process may never have been tried, and volatility wasn't calculated. * marks an adsorbed species, (g) a gas and (s) a solid. Formulas show which atoms are joined, and no multiple bonds.", "caveat": "In rev-vdW-DF2's tests of this slab with Cl, CO and an adatom, a finer k-mesh than the energies' moved an energy of adsorption by up to 0.02 eV (1.2%), a wider cell (where the site was the same) by 0.01 eV (0.7%), and more held layers by 0.02 eV (0.9%), where the percentages are of those energies' mean size. r²SCAN+rVV10 makes the clean slab a stronger magnet than rev-vdW-DF2 does (1.80 μB an atom against 1.67), and can stand apart on it: counted from CH₄ and H₂, it puts a C atom 0.67 eV higher, against at most 0.13 on the pure metals without spin.", "series": ["Thermal ALD on Co(0001) with NH3, in which the metal's precursor changes", "Thermal ALD on Co(0001) from CoCl2, in which the co-reactant changes", "Thermal ALD from CoCl2 and NH3, in which the film or its face changes"], "conditions": "CoCl2 at 10 Pa for 2 s, then NH3 at 100 Pa for 10 s, each followed by 5 s in vacuum. Single CoCl2 units are in equilibrium with larger molecules, which are taken to land as such units with no barrier.", "method": {"slab": "The slab was cut from the crystal at rev-vdW-DF2's lattice (a = 2.478, c = 4.003 Å), and is 6.0 Å thick, with its lowest 50% of atoms held. It's a magnet in rev-vdW-DF2, with up to 1.7 μB on an atom, and the learned potentials that proposed its structures take no spin.", "dft": "Plane-wave PAW DFT in our DFT code. Each adsorbed fragment and each step was calculated alone on a slab about 11 to 14 Å wide. Learned potentials proposed poses and paths, and rev-vdW-DF2 gave the structures and the adsorbates' harmonic vibrations. r²SCAN+rVV10, optB88-vdW and RPBE are single points on those. optB88-vdW is close kin to rev-vdW-DF2, so their agreement shows little. RPBE has no dispersion, and can leave a molecule unbound on those structures, which acts as a false barrier to its landing, so its kinetics means little for bulky precursors.", "network": "The steps were listed by rule: the loss of each ligand, the scissions of small fragments, chosen transfers of H and of ligands, and the ways to volatile products. A step outside that list may be faster. A metal complex or silane that any of our cycles doses is taken only in the pose in which it lands, even where a step makes it on the face. Some have a form that is lower by 0.2 to about 2 eV, so such a step can be far too slow.", "rates": "Harmonic transition-state theory, on the adsorbates' own modes less a saddle's lowest, with those under 50 cm⁻¹ raised to that, and ideal gases with their full entropy. There's no tunnelling, and equivalent paths count once. Diffusion and a molecule's landing in its adsorbed state are assumed to have no barrier. An atom joins or leaves a solid, with no barrier, as a bare adatom. On a flat face a lone one usually lies well above the solid, so the last ligand may leave more easily at a real step or island. A metal atom can also do so with one of the face's O, as at a kink, and in a further run with one halogen. Either can give etching, which may or may not be real. Where DFT's layers of a compound film's own elements, or of Al or Zn, gather into islands, atoms also pass straight between those and the solids, which can speed etching as well as growth, though a step's values are a lone adatom's. Other atoms first have to leave theirs.", "simulation": "Our own mean-field rate equations, with 15 sites a nm² and nothing fitted to measurements, ran from the clean face for up to 100 cycles. Residues can go on building up for thousands, so even a growth that isn't marked as still changing may later fall, or stop. By-products never return, one with a metal, Si or B but no C or H leaves no faster than its vapour pressure in that functional allows (where it isn't also a reactant, and the calculated solids and 100 Pa of O2 can make it up; RPBE's is often many powers of ten above the others', and can give false etching), and the face keeps its structure. In a cycle, residues stay on top and block the face, and a solid that their chemical potentials favour is only noted. The precursor was also run by itself, on the steps that all its cycles on this face share, and once more with its metal's carbides, nitrides, oxides and phosphides free to grow and one atomic layer of the film within reach. Any carbon of its own can also become graphite, with no barrier, in a third such run, and in no other. In those three its own O, and its N except on a nitride, are crowded as its other fragments are. No other solid has a surface of its own, so the model can miss the growth of an oxide that ends a real window. The cycles ended sooner only where they repeated exactly, or were very slow to integrate. Any others are marked as still changing if their deposit varied by over 5% plus 0.005 atoms a nm² in the last 30, unless they swing. A swing's mean can depend on the time steps. Bare foreign adatoms that are under 1e-20 a site name no solid, unless the face also holds islands of them, or bare carbon chains.", "crowding": "A fragment's binding weakens as in DFT's layers of it, or of one with the same two or more atoms other than H, and steeply beyond the densest, which a small cell can make too sharp for a large ligand. Any other, and NH3, is raised by the layer's spreading pressure times its van der Waals footprint, and if it's volatile by at most its binding. Any attraction in DFT's layers is left out, unless single atoms gather into islands. A gas with a calculated vapour pressure counts as volatile above 1e-4 Pa, a sharp switch that can itself start or stop the growth. Only this cycle's own layers lend their curves, so another cycle on this face may crowd the same fragment differently. A molecule that may lie on top of the layer takes almost no room, so one that evaporates slowly can pile up past a layer. A metal complex's saddle is raised as its reactants are, and any other by the mean of its two sides. There are no hydrogen bonds between unlike species, so NH3 and H2O are hindered too much. In 5678 of our rev-vdW-DF2 calculations of a fragment or a saddle in a layer of another, made after this rule was chosen, the mean rise was 0.52 eV, and 0.80 eV by this rule, whose mean error was 0.50 eV (77% of the rises' mean size). 40% of those layers were of O, CO, Cl or F, and 75% on pure metals. A full layer can jam, since a step's products need their whole size in it, which can give a false lack of growth. Growth can be very sensitive to those sizes: making one residue 7% smaller cut one cycle's a hundredfold, and giving fragments that differ only in H their own sizes, in place of one, moved some onsets by over 200 K, in several functionals alike. The model also assumes that H crowds only H, that bare metal atoms crowd only each other, that a co-reactant's own O, N, halogen, Si, B, Al or Zn species crowd only each other (but for O beside a halide or oxide precursor), and that all the rest crowd each other. In DFT's layers those groups do crowd each other. The assumption stands in for a real layer's defects and for reactions on top of it, so the groups' amounts can add up to more than a real face holds. One further run has a single group."}, "checks_against_measurements": ["This model missed our pass mark against published processes (70% of each outcome right, and temperatures within 50 K, better than guessing their median and 75% in order). So did an earlier version, whose cases guided its changes. It ran at its own doses, on flat faces, and is fitted to no case, but wasn't built blind to any. Growth counted, self-limited or not, at any temperature that the paper tried, unless one foreign solid stayed favoured. The figures are rev-vdW-DF2's. Its new cases are too few for a pass. Of 6 processes that grew the metal, it grew it in 3, but all of those are just old cases with one more dose. In 6 that grew an oxide or a nitride, it grew no metal, but nothing else either. For 7 precursors, its temperatures of decomposition were a mean 219 K from the published ones (42% of the absolute temperature; +162 K with its sign), or 120 K (23%; +40 K) if their carbon can become graphite, against 85 K for guessing their median. Many of the published ones are only upper bounds, and one is disputed. On the old cases, which are no test of the changes, it grew the metal in 19 of the 24 that did (RPBE in 4, and rev-vdW-DF2 in 2 if every adsorbate crowds every other), and wrongly in 3 of the 11 that didn't. It was off by 78 K (16%; +58 K) in 18 lowest reported temperatures of growth, against 47 K for guessing, and by 267 K (50%; +255 K) in 8 of decomposition, or 126 K (24%; +37 K) with graphite, against 86 K. Temperatures outside 50 to 650 °C count as those ends, and without graphite 9 of the 15 precursors didn't decompose below 650 °C. Most of the processes that grew the metal burn the ligands of Ru, Rh or Ir, and none confirms the model's growth from a chloride, or of a silicide or an aluminide.", "The model also missed our pass mark on published processes for Co, Cu, Ni, Pt, W and four nitrides, with no silicide or aluminide among them. They were listed beforehand, but the model was then changed after runs on closely related cycles, and a few weren't calculated. In rev-vdW-DF2 it grew the metal in 13 of 15 that did (7 if every adsorbate crowds every other, and 4 in RPBE), though two of those were only a Cu precursor's own decomposition. The count stayed at 13 until more of nitrogen's steps were added, which made it 14, but that came after these results had been seen, so the gain is no test. It grew the metal in just 2 of 12 more that had been set aside as poorer tests. It grew a conducting nitride in 2 of 10 that did, and only from 450 °C. Of 28 that gave an oxide, another nitride or nothing, it wrongly grew the conductor in 11 (4 with that crowding), and nothing in 14. With O₂ or O₃ as the only co-reactant, all 12 processes of Co, Cu, Ni and W really gave oxides, but it gave the metal in 7. It was off by a mean 122 K (23% of the absolute temperature; +89 K with its sign) in 11 lowest reported temperatures of growth, most of all on the nitrides, against 79 K for guessing their median. In 11 temperatures of decomposition, many only bounds and none on Cu or Ni, it was off by 264 K (51%; +264 K), or 135 K (26%; +84 K) with graphite, against 66 K. Those figures count as 650 °C the 2 that didn't grow below that, and the 7 that didn't decompose (1 with graphite).", "Against the tabulated enthalpies of 26 whole reactions of 12 precursors (halides, carbonyls and RuO₄), for each molecule of precursor, the mean absolute error was 1.57 eV (47% of the mean size) in rev-vdW-DF2, 1.59 (47%) in r²SCAN+rVV10, 1.94 (57%) in optB88-vdW and 1.76 (52%) in RPBE. Every one was too far uphill in every method, so the methods' spread doesn't show this error. VASP repeated three of them in all but RPBE, and was a further 0.05 to 0.36 eV uphill (2% to 13% of the error). In rev-vdW-DF2, 93 differences between them of over 0.3 eV (5.1 on average) were 15% off, and 95% had the right sign. So rev-vdW-DF2 missed our pass mark (0.5 eV and 15%). For 3 that burn two precursors' ligands, the mean absolute error was 5.53 eV (8.9% of the mean size) in rev-vdW-DF2, 4.46 (7.1%) in r²SCAN+rVV10, 5.67 (9.1%) in optB88-vdW and 4.88 (7.8%) in RPBE. So rev-vdW-DF2 missed our pass mark (the same).", "Against 15 barriers of small molecules on Ru, Rh, Ir and NiAl, derived from measurements (three are those of functionals that match molecular beams, one of them RPBE), the mean absolute error was 0.41 eV (46% of the mean size) in rev-vdW-DF2, 0.50 (55%) in r²SCAN+rVV10, 0.35 (39%) in optB88-vdW and 0.16 (18%) in RPBE. On average rev-vdW-DF2 put the 7 from the gas 0.56 eV (77%) too low, the 5 splittings on the surface 0.29 eV (31%) too low and the 3 recombinations 0.28 eV (22%) too high. In rev-vdW-DF2, 29 differences between them of over 0.2 eV (0.87 on average) were 58% off, and 86% had the right sign. So rev-vdW-DF2 missed our pass mark (0.2 eV and 25%, with differences under 50% off and 85% right in sign). RPBE met it. Trends between faces are barely tested. No measured case had a halogen, a precursor or a large ligand, or was on Mo or a silicide.", "Against 9 binding energies of H, O and small molecules on Ru, Rh and Ir, derived from measurements, the mean absolute error was 0.33 eV (29% of the mean size) in rev-vdW-DF2, 0.49 (43%) in r²SCAN+rVV10, 0.33 (29%) in optB88-vdW and 0.29 (25%) in RPBE. In rev-vdW-DF2, all of them were too strong. RPBE's error is mostly that of NH₃ and two alkanes, which it binds too weakly or not at all. In rev-vdW-DF2, 7 differences between them of over 0.2 eV (0.61 on average) were 25% off, and 100% had the right sign. So rev-vdW-DF2 missed our pass mark (0.2 eV and 25%, with differences under 50% off and 85% right in sign). Trends between faces are barely tested. No measured case had a halogen, a precursor or a large ligand, or was on Mo or a compound."], "this_network": {"fragments": 18, "steps": {"with a saddle": 21, "with no saddle on their lowest proposed path": 1, "with an estimated top": 1, "dropped, since a fragment of theirs falls apart by itself": 2, "left out for want of a value": 1}, "layers": 6, "left_out": ["NH3* + Cl* → NH2* + HCl*"]}, "how_steps_are_given": "Each functional's list is the reaction energy and the barrier (electronic, in eV), and log10 of the rate constant per second at 200, 300 and 400 °C. All are for the bare face, and count from reactants that lie apart, so crowding changes them. A rate is the constant times each reactant's coverage, and a landing's is for one site at its dose's pressure. The bonds and the prefactor are rev-vdW-DF2's, and the prefactor goes with the electronic barrier at 300 °C. The lists of fastest steps rank only scissions, chosen transfers and desorption, and not additions or most other reverse steps, which may be faster.", "cycle": {"simulation": "rev-vdW-DF2's at 300 °C", "outcome": "unlimited growth", "its last cycle's balance for each Co atom, to two figures, without traces but with side reactions, which an endless supply of gas can make huge": "0.49 [CoCl2]2(g) + 14 NH3(g) → Co(s) + 0.94 Cl2(g) + 20 H2(g) + 6.8 N2(g) + 0.12 HCl(g)", "doubt": "For its gases to leave at 300 °C, the model's crowding has to weaken their binding: Cl2's by at least 2.8 eV. On a real face they may stay, or react in another way.", "route": "One closed route along that cycle's net flows, for one unit of Co. Others run beside it, so its net reaction needn't be the balance. By rev-vdW-DF2's free energies, about 1e-4 Pa of each by-product would stop it, and the model lets none build up. On balance this route takes up no NH3.", "net": {"reaction": "1/2 [CoCl2]2(g) → Co(s) + Cl2(g)", "electronic energy, and free energy at 200, 300 and 400 °C with each gas at 1 bar, in eV": {"rev-vdW-DF2": [1.0, 0.86, 0.83, 0.81], "r²SCAN+rVV10": [1.73, 1.59, 1.56, 1.54], "optB88-vdW": [1.14, 0.99, 0.97, 0.94], "RPBE": [1.41, 1.27, 1.24, 1.22]}, "agreement": "The functionals agree on the sign at 300 °C, where they differ by up to 0.73 eV, or 63% of its mean size.", "by_other_methods": {"about": "Enthalpy at 298 K, partly from measurement. The gases and the solid's free atoms are in each method, in Gaussians, with rev-vdW-DF2's vibrations. The atoms condense by their elements' measured enthalpies of sublimation (CRC Handbook, 2000), and a compound forms from its elements in rev-vdW-DF2. It has no spin–orbit coupling, whose lowering of a heavy atom would put deposition further downhill. No rate or simulation uses it. Against the tabulated enthalpies of 12 reductions of gaseous halides and oxides by H₂, the mean absolute error was 0.46 eV (20% of the mean size) in ωB97M-V, 0.55 (23%) in ωB97M(2) and 0.35 (15%) in CCSD(T). So ωB97M-V missed our pass mark (0.5 eV and 15%). On the 26 reactions by which the slabs' methods were checked, the mean absolute error was 0.72 eV (21% of the mean size) in ωB97M-V, 0.85 (25%) in ωB97M(2) and 0.32 (9.4%) in CCSD(T). On the 3 that burn ligands, the mean absolute error was 1.68 eV (2.7% of the mean size) in ωB97M-V, 1.68 (2.7%) in ωB97M(2) and 0.32 (2.1%) in CCSD(T) (on the 1 that gave a value). No scored case had Rh or Ir. The double hybrid ωB97M(2) can break down on Ni and Co complexes: it gives 4.0 eV for Ni(CO)4 → Ni + 4 CO, over twice CCSD(T)'s 1.9. No scored case had Co.", "enthalpy_at_25_°C_eV": {"ωB97M-V": 1.66, "ωB97M(2)": 1.85}}}, "doses": [{"dose": "CoCl2", "sum": "1/2 [CoCl2]2(g) → Co(s) + Cl2(g)", "steps": [{"step": "[CoCl2]2(g) → 2 CoCl2*", "times": "1/2", "rev-vdW-DF2": [-5.22, 0.0, 3.7, 3.6, 3.3], "r²SCAN+rVV10": [-4.8, 0.0, 3.7, 3.5, 2.7], "optB88-vdW": [-5.14, 0.0, 3.7, 3.6, 3.1], "RPBE": [-2.94, 0.0, 3.1, 1.4, 0.1]}, {"step": "CoCl2* → CoCl* + Cl*, with no saddle by assumption", "note": "Many starts of CoCl2* fell apart as they relaxed on the learned potential PET-MAD, so the simulation lets it split and rejoin with no saddle, beside any path that has one. DFT didn't test that.", "reaction_energy_eV": {"rev-vdW-DF2": 0.04, "r²SCAN+rVV10": -0.18, "optB88-vdW": 0.05, "RPBE": -0.19}}, {"step": "CoCl* → Co* + Cl*", "rev-vdW-DF2": [-0.14, 0.14, 10.5, 10.8, 11.0], "r²SCAN+rVV10": [-0.17, 0.06, 11.4, 11.5, 11.6], "optB88-vdW": [-0.09, 0.18, 10.1, 10.4, 10.6], "RPBE": [0.21, 0.5, 6.7, 7.6, 8.3], "bonds_at_the_saddle": "Co–Cl 3.10 Å", "log10_prefactor": 12.0}, {"step": "2 Cl* → Cl2(g)", "note": "No minimum was found for Cl2*, whose pieces stand for it.", "rev-vdW-DF2": [4.75, 4.75, -34.1, -25.4, -19.3], "r²SCAN+rVV10": [5.43, 5.43, -41.4, -31.4, -24.5], "optB88-vdW": [4.73, 4.73, -33.9, -25.2, -19.2], "RPBE": [3.79, 3.79, -23.9, -17.0, -12.2], "log10_prefactor": 16.3}, {"step": "Co* → Co(s)", "reaction_energy_eV": {"rev-vdW-DF2": -1.03, "r²SCAN+rVV10": -0.95, "optB88-vdW": -0.98, "RPBE": -0.94}}]}]}, "competing_reactions": {"fastest_steps_of_each_reactant_and_ligand": {"CoCl2*": [{"step": "CoCl2* → CoCl* + Cl*, with no saddle by assumption", "values": "as above"}, {"step": "CoCl2* → CoCl* + Cl*", "rev-vdW-DF2": [0.04, 0.23, 10.1, 10.5, 10.9], "r²SCAN+rVV10": [-0.18, 0.1, 11.5, 11.7, 11.8], "optB88-vdW": [0.05, 0.25, 9.9, 10.4, 10.7], "RPBE": [-0.19, 0.29, 9.6, 10.1, 10.5], "bonds_at_the_saddle": "Co–Cl 2.83 Å", "log10_prefactor": 12.6}, {"step": "CoCl2* → CoCl2(g)", "rev-vdW-DF2": [3.39, 3.39, -18.4, -12.3, -8.0], "r²SCAN+rVV10": [3.11, 3.11, -15.4, -9.8, -5.9], "optB88-vdW": [3.31, 3.31, -17.6, -11.6, -7.4], "RPBE": [1.99, 1.99, -3.5, 0.0, 2.5], "log10_prefactor": 17.5}], "NH3*": [{"step": "NH3* → NH3(g)", "rev-vdW-DF2": [0.91, 0.91, 6.7, 8.2, 9.2], "r²SCAN+rVV10": [0.98, 0.98, 6.0, 7.6, 8.7], "optB88-vdW": [0.9, 0.9, 6.8, 8.2, 9.2], "RPBE": [0.41, 0.41, 12.1, 12.6, 12.9], "log10_prefactor": 16.2}, {"step": "NH3* + N* → NH2* + NH*", "rev-vdW-DF2": [-0.14, 1.05, 2.8, 4.5, 5.6], "r²SCAN+rVV10": [-0.57, 0.86, 4.8, 6.1, 7.0], "optB88-vdW": [-0.14, 1.05, 2.8, 4.5, 5.6], "RPBE": [-0.08, 1.07, 2.6, 4.3, 5.5], "bonds_at_the_saddle": "N–H 1.17 Å, N–H 1.54 Å", "log10_prefactor": 13.7}, {"step": "NH3* → NH2* + H*", "rev-vdW-DF2": [-0.07, 1.14, 2.2, 4.0, 5.3], "r²SCAN+rVV10": [-0.19, 1.14, 2.2, 4.0, 5.3], "optB88-vdW": [-0.04, 1.2, 1.5, 3.5, 4.8], "RPBE": [0.12, 1.34, 0.1, 2.3, 3.8], "bonds_at_the_saddle": "N–H 1.46 Å", "log10_prefactor": 14.0}]}, "the_precursor_alone": {"about": "One dose and purge of the precursor on the clean face at 400 °C, in rev-vdW-DF2's simulation.", "gases_given_off_less_taken_up_per_nm2": {"CoCl2(g)": -11, "Cl2(g)": 9.1, "[CoCl2]2(g)": -1.3}, "left_on_each_nm2": {"Cl*": 8.2}, "doubt": "For its gases to leave at 400 °C, the model's crowding has to weaken their binding: Cl2's by at least 2.4 eV. On a real face they may stay, or react in another way.", "one_of_its_routes": "CoCl2(g) → Co(s) + Cl2(g)", "steps": [{"step": "CoCl2(g) → CoCl2*", "rev-vdW-DF2": [-3.39, 0.0, 1.3, 2.7, 3.5], "r²SCAN+rVV10": [-3.11, 0.0, 2.1, 3.2, 3.7], "optB88-vdW": [-3.31, 0.0, 1.7, 3.0, 3.6], "RPBE": [-1.99, 0.0, 3.7, 3.8, 3.8]}, {"step": "CoCl2* → CoCl* + Cl*, with no saddle by assumption", "values": "as above"}, {"step": "CoCl* → Co* + Cl*", "values": "as above"}, {"step": "2 Cl* → Cl2(g)", "values": "as above"}, {"step": "Co* → Co(s)", "values": "as above"}]}, "by_thermodynamics": {"about": "Each reactant's most favourable overall reaction by itself or with the film, whatever its rate, among the calculated solids and this network's gases, by rev-vdW-DF2's free energy at 300 °C.", "CoCl2": {"reaction": "[CoCl2]2(g) → 2 CoCl2(s)", "electronic energy, and free energy at 200, 300 and 400 °C with each gas at 1 bar, in eV": {"rev-vdW-DF2": [-2.24, -1.0, -0.76, -0.52], "r²SCAN+rVV10": [-3.19, -1.95, -1.71, -1.47], "optB88-vdW": [-2.57, -1.34, -1.09, -0.85], "RPBE": [-0.48, 0.75, 1.0, 1.24]}, "agreement": "The functionals disagree on the sign at 300 °C, where they differ by up to 2.71 eV, or 238% of its mean size."}, "NH3": {"reaction": "NH3(g) → 3/2 H2(g) + 1/2 N2(g)", "electronic energy, and free energy at 200, 300 and 400 °C with each gas at 1 bar, in eV": {"rev-vdW-DF2": [0.84, -0.01, -0.12, -0.24], "r²SCAN+rVV10": [0.99, 0.14, 0.03, -0.09], "optB88-vdW": [0.77, -0.08, -0.19, -0.31], "RPBE": [0.8, -0.05, -0.16, -0.28]}, "agreement": "The functionals disagree on the sign at 300 °C, where they differ by up to 0.22 eV, or 176% of its mean size."}}, "decomposition_in_the_gas": {"method": "Single points in Gaussian bases in our DFT code, on PBE0-D3(BJ) structures, for the single steps that a search with the learned potential OrbMol-v2 found likeliest. Saddles have transition-state theory's rates, and bonds that break without one a ceiling, from rejoining at every collision. The rates are for 10 Pa of the vapour in 100 Pa of N2, and are forward ones alone, so less is lost where the products rejoin. Surfaces, chains and routes of several steps aren't counted, and can be far faster. Against 5 measured rates of silanes' and aluminium alkyls' eliminations at high pressure, the rates were off by a mean factor of 18.1 in ωB97M-V, 19.8 in PBE0-D3(BJ) and 86.0 in r²SCAN-D4. As free-energy barriers, in ωB97M-V, 8 differences between them of over 0.2 eV (0.68 on average) were 29% off, and 100% had the right sign. So ωB97M-V missed our pass mark (tenfold, with differences under 50% off and 85% right in sign). No transition metal's rate was checked, nor the slowing at low pressure. These rates aren't in the simulation.", "CoCl2": {"fastest_at_400_°C": "CoCl2 → CoCl + Cl", "doubts": ["The splitting of Co2Cl4 isn't counted as decomposition. In ωB97M-V, under 0.1% of the formula units in 10 Pa are single CoCl2 at 100 °C, and 99.2% at 400 °C. The total lacks their reactions with each other, and the oligomers' own channels."], "log10 of a ceiling on the calculated channels' forward rate per second at 200, 300 and 400 °C": {"ωB97M-V": [-34.8, -26.1, -20.5], "PBE0-D3(BJ)": [-35.9, -26.8, -21.1], "r²SCAN-D4": [-36.8, -27.6, -21.7], "ωB97M(2)": [-34.3, -25.6, -20.1], "CCSD(T)": [-36.7, -27.6, -21.9]}}, "NH3": {"fastest_at_400_°C": "NH3 → NH2 + H", "log10 of a ceiling on the calculated channels' forward rate per second at 200, 300 and 400 °C": {"ωB97M-V": [-38.2, -29.6, -23.6], "PBE0-D3(BJ)": [-36.8, -28.6, -22.7], "r²SCAN-D4": [-36.3, -28.1, -22.3], "ωB97M(2)": [-38.4, -29.8, -23.8], "CCSD(T)": [-37.9, -29.4, -23.5]}}}}, "simulated_growth": {"about": "Simulated every 25 °C. Growth is the metal's atoms a nm² in the last cycle, and counts from 0.15. It's unlimited, as in chemical vapour deposition, if it's over 30 or if a dose of the precursor by itself still deposits over a quarter as much after 200 to 1,900 s of it, on the shared steps, which lack any traps or routes that this cycle's add. That deposit may then still be changing, by tenfold or more. What one reactant deposits otherwise is named at about that share, and etching is a net loss of the metal. Such rates assume an endless supply of gas. Self-limited growth needn't be saturated, since the cycle may clear the residues that stop a reactant by itself. A window is where growth is self-limited, the metal's share of the deposit is within 9 at.% of the film's, the precursor doesn't go on depositing with its residues, and no foreign solid is named. One is named only if it's favoured at the end of every dose (in unlimited growth, of the precursor's), among the elements and the incomplete set of compounds, nearly all binary, that were calculated. The face also has to hold over one atom a nm² of each of its foreign elements, even if only in whole ligands, so a solid may be favoured within a window too. Of several, the one that gains most for each of its atoms is named, though another may be more stable. All four functionals put every checked deposition from a halide, a carbonyl or RuO4 too far uphill, by about half of its enthalpy's mean size, so a lack of growth, or etching, may be false even where they agree.", "doubt": "Its outcome depends on steps whose tops weren't found. For this halide the functionals may err downhill. rev-vdW-DF2's enthalpy of 1/2 [CoCl2]2(g) → Co(s) + Cl2(g) at 25 °C is 0.99 eV, 40% under ωB97M-V's 1.66 (which uses the metal's measured sublimation), and optB88-vdW's is near it. So their growth, above all by the precursor alone, may be false or begin too cold. In rev-vdW-DF2 CoCl2's dose is over 10,000 times its vapour pressure at 50 to 225 °C, so it would probably just condense there. The model doesn't let it, so any growth there may be false.", "rev-vdW-DF2": {"outcomes": {"50 to 75 °C": "no growth of Co", "100 to 250 °C": "no growth of Co, with solid CoN (which is unstable to its elements at 300 °C, and so stands for an impure film) favoured", "275 °C": "no growth of Co", "300 to 650 °C": "unlimited growth"}, "°C": [100, 150, 200, 250, 300, 350, 400], "Co in a cycle": [0, 0, 0, 0.05, 0.24, 1.9, 9.2], "Co from the precursor alone": [0, 0, 0, 0.024, 0.23, 1.8, 9.1], "at_275_°C_where_the_cycles_give_no_growth": {"left_on_each_nm2": {"Cl*": 8.7, "N*": 7.0}, "most_limiting_step": "2 Cl* → Cl2(g), in the dose and purge of CoCl2. Its barrier on the bare face is 4.75 eV. Made ten times faster both ways, it raises the growth a few cycles later from 0.11 to 0.28, the most of 13 tried that pile up no residue. Over the last 20 of 200 more cycles the mean growth is 0.28 with that haste, and 0.11 without."}}, "r²SCAN+rVV10": {"outcomes": {"50 to 225 °C": "no growth of Co, with solid CoCl2 favoured", "250 to 475 °C": "no growth of Co", "500 to 650 °C": "self-limited growth"}, "°C": [100, 150, 200, 250, 300, 350, 400], "Co in a cycle": [0, 0, 0, 0, 0, 0, 0.012], "Co from the precursor alone": [0, 0, 0, 0, 0, 0, 0], "at_400_°C_where_the_cycles_give_no_growth": {"left_on_each_nm2": {"Cl*": 8.2, "N*": 0.11}, "most_limiting_step": "Cl* + H* → HCl*, in the dose and purge of NH3. Its barrier on the bare face is 2.21 eV. Made ten times faster both ways, it raises the growth a few cycles later from 0.012 to 0.1, the most of 17 tried that pile up no residue. Over the last 20 of 200 more cycles the mean growth is 0.1 with that haste, and 0.012 without."}}, "optB88-vdW": {"outcomes": {"50 to 75 °C": "no growth of Co, with solid CoCl2 favoured", "100 to 300 °C": "no growth of Co, with solid CoN (which is unstable to its elements at 300 °C, and so stands for an impure film) favoured", "325 to 650 °C": "unlimited growth"}, "°C": [100, 150, 200, 250, 300, 350, 400], "Co in a cycle": [0, 0, 0, 0.013, 0.059, 0.34, 1.1], "Co from the precursor alone": [0, 0, 0, 0.0066, 0.057, 0.33, 1.0], "at_300_°C_where_the_cycles_give_no_growth": {"left_on_each_nm2": {"Cl*": 8.3, "N*": 6.4}, "most_limiting_step": "2 Cl* → Cl2(g), in the dose and purge of CoCl2. Its barrier on the bare face is 4.73 eV. Made ten times faster both ways, it raises the growth a few cycles later from 0.059 to 0.33, the most of 12 tried that pile up no residue. Over the last 20 of 200 more cycles the mean growth is 0.33 with that haste, and 0.059 without."}}, "RPBE": {"outcomes": {"50 to 650 °C": "no growth of Co"}, "°C": [100, 150, 200, 250, 300, 350, 400], "Co in a cycle": [0, 0, 0, 0, 0, 0, 0], "Co from the precursor alone": [0, 0, 0, 0, 0, 0, 0], "at_400_°C_where_the_cycles_give_no_growth": {"left_on_each_nm2": {"Cl*": 4.0, "N*": 0.43}, "most_limiting_step": "2 Cl* → Cl2(g), in the dose and purge of CoCl2. Its barrier on the bare face is 3.79 eV. Made ten times faster both ways, it raises the growth a few cycles later from 0.00046 to 0.0033, the most of 13 tried that pile up no residue. Over the last 20 of 200 more cycles the mean growth is 0.0033 with that haste, and 0.00046 without."}}, "rev-vdW-DF2, if every adsorbate crowds every other": {"50 to 100 °C": "no growth of Co", "125 to 200 °C": "no growth of Co, with solid CoCl2 favoured", "225 to 275 °C": "no growth of Co", "300 to 650 °C": "unlimited growth"}, "rev-vdW-DF2, if a metal atom can join or leave the film with one halogen, as at a kink": {"50 to 125 °C": "no growth of Co, with solid CoCl2 favoured", "150 to 250 °C": "no growth of Co, with solid CoN (which is unstable to its elements at 300 °C, and so stands for an impure film) favoured", "275 °C": "unlimited growth, with solid CoCl2 favoured", "300 to 650 °C": "unlimited growth"}}, "one_simulated_cycle": {"about": "Cycle 4 of rev-vdW-DF2's simulation at 300 °C, on each nm². Only the largest amounts are given.", "doses": [{"dose": "CoCl2", "gases_given_off_less_taken_up": {"N2(g)": 0.23, "Cl2(g)": 0.23, "[CoCl2]2(g)": -0.12, "CoCl2(g)": -0.064}, "left_after_its_purge": {"Cl*": 8.7, "N*": 5.7}}, {"dose": "NH3", "gases_given_off_less_taken_up": {"H2(g)": 4.9, "NH3(g)": -3.3, "N2(g)": 1.4, "CoCl2(g)": 0.058, "HCl(g)": 0.028}, "left_after_its_purge": {"Cl*": 8.5, "N*": 6.2}}]}, "simulated_window_up_to_400_°C": {"rev-vdW-DF2": "none", "r²SCAN+rVV10": "none", "optB88-vdW": "none", "RPBE": "none", "agreement": "No functional has one.", "rev-vdW-DF2, if every adsorbate crowds every other": "none", "rev-vdW-DF2, if the steps whose tops weren't found have no barrier": "275 °C", "rev-vdW-DF2, if a metal atom can join or leave the film with one halogen, as at a kink": "none"}}